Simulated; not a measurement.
{"formula": "Mn(NH2)2F2", "space_group": "C2/m", "property": "orbital make-up of the electronic states", "method": {"name": "r²SCAN+rVV10, with Löwdin's projections of the states", "program": "our DFT code", "known_error": "In our tests on 61 crystals, our DFT code and VASP agreed within 0.05 eV on a centre and 1 point on a share nine times in ten, but another choice of orbitals often changes a share by 10 to 60% of itself, and typically moves a centre by 0.1 eV, or by 0.3 for an early metal's d and 0.7 for a metal's p."}, "notes": ["Our DFT code projects the states on free atoms' orbitals, made orthogonal by Löwdin's method, and our own script averages over energy, so counts and shares are approximate.", "A shell's centre is the mean energy of the middle 80% of its filled states, over all its element's atoms, and its marks are the means around their 10% and 90% points. Its count includes its share of the bonds, so a formally empty shell has one too.", "What a shell has below the lowest energy that is counted, as in the 2s bands of N, O and F, is left out, so its count can be short.", "Energies are from the valence-band top, and states are counted down to −12 eV. A shell may have gaps between its marks, so its centre is a mean and needn't be a level. Weight in a distant band can pull a mark far out, and the centre too.", "The shares of the highest filled and the lowest empty state are means over any states that are degenerate with them. Those within 0.3 eV can differ, since a flatter band nearby can outweigh that state.", "The rest of the states lies in shells that aren't named, such as most elements' outer s, or in no orbital, as between the atoms. Most metals' empty p shells aren't projected on, so their neighbours' counts and shares take in part of that weight.", "The remaining notes are on the crystal's structure and ground state.", "Without a U, the gap in r²SCAN+rVV10 of a compound with moments on an open d shell can be several times too narrow.", "r²SCAN+rVV10 can choose the wrong magnetic order, or give one to a crystal that really has none."], "caution": "The crystal's structure or ground state is in some doubt; see the notes after the results.", "structure": {"cell": {"a": 10.328, "b": 2.934, "c": 4.898, "beta": 106.12}, "sites": [["Mn", "2a", 0, 0, 0], ["N", "4i", 0.393, 0, 0.7737], ["H", "4i", 0.2957, 0, 0.7849], ["H", "4i", 0.3953, 0, 0.567], ["F", "4i", 0.1107, 0, 0.7729]], "relaxed_in": "r²SCAN+rVV10", "starting_structure": "a calculated one from the Open Quantum Materials Database"}, "values": {"filled_shells": {"Mn 3d": {"electrons_per_atom": 4.8, "centre_eV": -3.45, "lower_mark_eV": -6.0, "upper_mark_eV": -1.5}, "N 2p": {"electrons_per_atom": 4.3, "centre_eV": -4.29, "lower_mark_eV": -7.1, "upper_mark_eV": -1.2}, "H 1s": {"electrons_per_atom": 0.4, "centre_eV": -6.28, "lower_mark_eV": -7.4, "upper_mark_eV": -3.6}, "F 2p": {"electrons_per_atom": 5.6, "centre_eV": -3.93, "lower_mark_eV": -5.9, "upper_mark_eV": -2.3}}, "shares_within_0.3_eV_of_the_valence_band_top_percent": {"N 2p": 90, "F 2p": 4, "Mn 3d": 4, "the rest": 2}, "shares_within_0.3_eV_of_the_conduction_band_bottom_percent": {"Mn 3d": 79, "N 2p": 9, "F 2p": 7, "H 1s": 1, "the rest": 3}, "shares_of_the_highest_filled_state_percent": {"N 2p": 94, "F 2p": 5, "the rest": 1}, "shares_of_the_lowest_empty_state_percent": {"Mn 3d": 83, "F 2p": 7, "N 2p": 4, "H 1s": 1, "the rest": 4}}, "ground_state": {"method": "r²SCAN+rVV10", "program": "our DFT code", "energy_above_hull_meV_per_atom": 60, "magnetic_order": "antiferromagnetic"}, "notes_on_the_results": {"notes": ["The remaining notes are on the crystal's structure and ground state.", "In its magnetic order, a distortion shifts atoms by up to 0.01 Å, which is averaged out in the structure that is given."]}, "run_times": {"this_property": ["Our DFT code, r²SCAN+rVV10 single point with density of states (36 atoms, 80 k-points, 704-point k-mesh for the density of states, spin-polarised): 2.3 min on 16 vCPUs (AMD EPYC)."]}}